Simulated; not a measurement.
{"film": "amorphous In–Ga–Zn oxide (In:Ga:Zn = 5:1:3)", "defect": "one F in place of an O", "series": "F atoms in place of O in amorphous In–Ga–Zn oxide (In:Ga:Zn = 5:1:3), from site to site", "method": "Plane-wave PAW DFT in our DFT code, at the one k-point (¼, ¼, ¼) and at the film's own fixed lattice. r²SCAN found the structures, with the middle of a smooth cutoff at 330 eV in the searches and then at 540 eV. HSE06, DD-PBE0 and HISS are single points at those structures, at 510 eV. DD-PBE0 has 1/ε∞ = 0.255 of exact exchange, by the film's calculated ε∞, and HISS is a double range-separated hybrid. An even number of electrons was relaxed without spin, and then tested for a lower magnetic state in r²SCAN, but not in the hybrids. \"HSE06, relaxed\" is no single point, but has each structure converged again in HSE06. At each charge DFT relaxed starting structures about the site. Where a first round of those gave a form of the wanted sort, with an even number of electrons, a learned potential proposed more. The lowest form of that sort was taken, which needn't be the lowest in the cell. Where hops were searched, it then settled, step by step, into any lower minimum that it reaches with its charge kept, either over less than 0.2 eV or, if that minimum is no hop away, by a way no higher than its lowest hop. The film wasn't annealed about it. At +1 it's the ion F⁻ at the chosen O's site, or within 2.5 Å of it. At −1, r²SCAN searched for a form that traps two further electrons on metals, of which one lies within 4.2 Å of that site or of the ion. Where there is none, or the level (+1/−1) lies over the conduction edge, it's a shallow donor as far as this search shows, and any such trap is at most metastable. Its starts had the ion at or beside its site, so that form and level are for an ion that has had no time to diffuse away. Parting into a neutral vacancy and a distant ion is often lower, and is estimated apart, where both were calculated. That adds the vacancy's formation energy to that of the added ion that is its cell's lowest in r²SCAN, with no interaction or barrier. Charge 0 wasn't searched, since all three traps of one electron that we tested gave it to the band in a larger cell. A formation energy has the Fermi level at the same method's conduction edge, counts F from ½F₂ and O from ½O₂ at rest, and has Kumagai and Oba's correction for a charge's images. A level (q/q′) is the Fermi level at which those charges' lowest forms tie. Unless they say otherwise, levels are counted from the same method's conduction edge in the perfect cell, with its atoms at rest, so a positive one is in the band. The valence edge is that cell's highest filled level, and a level under it means that the holes would rather be in the band. Two charges' forms may lie at different places, and what is calculated from both then includes the energy of that move. The edges are from a 2×2×2 mesh through Γ. Electrons that spread over more than a quarter of the atoms are the band's, and give no value. Atoms' charges and spins, lengths and harmonic wavenumbers are r²SCAN's, the last with all but the defect's own atoms held. A free energy adds the ideal gases, those atoms' modes and an O₂'s spin states, less the chosen O's three modes for each O of the film that those atoms include or replace, and no other change in the film's vibrations or edges. To see whether the glass itself had relaxed, each of r²SCAN's forms was undone and relaxed, which can miss a gain. A form one hop away wasn't, and may include one. It's the end of a hop that was recorded, and others may end lower. In, Ga and Zn count as bonded to O, F or N within 2.65, 2.35 and 2.5 Å, and to Cl within 0.35 more. Two anions are bonded within 2.1 Å, or 2.3 with Cl. A metal's count of O leaves out an added O₂. Its bond to O is broken or made if it passes that length by 0.15 Å on both sides. Coordinates are in Å from the middle of the defect's anions, or from the O that has most of a lone hole, as are a form's distances to the chosen site and to other forms. The film's change leaves out any atom that is added or taken out, with its bonds.", "film's_making": "The film is modelled by 6 cubic, periodic and stoichiometric cells of 168 atoms, with no surface and no hydrogen of their own. A learned potential cooled each from a melt, at 10 K/ps from 1,900 to 700 K, at no pressure. 2 more of this film's cells were dropped for beginning to crystallise. r²SCAN relaxed the cells to zero pressure, though a cube keeps a shear stress of about 1 GPa, and aged them: it put a vacancy (neutral, and +2) or a proton at each O, or a hydride beside each metal atom, relaxed, undid that and relaxed again, and kept any form that was over 0.04 eV lower with no O–O or metal–metal bond. A wider search can still find lower ones. A sputtered or ALD film isn't made so, and its structure may differ.", "known_errors": "At 30 sites of ten such defects in three compositions, r²SCAN's search was repeated with up to twice the starts and other random shakes. Of their 55 forms, 51 kept their energy within 0.05 eV. The other four differed by 0.3 to 0.5 eV (20 to 35% of r²SCAN's mean gap), two each way, so a search can miss a lower form. The two that fell were among the five traps beside F or Cl, so the level (+1/−1) may well be too high, there by 0.15 eV. In cells four times as large, relaxed again in r²SCAN at the lower cutoff and with no new search, 55 formation energies moved by 0.13 eV, and 39 levels by 0.12 (root mean squares; both about 9% of that gap). Those of charged added O, of two holes and of two trapped electrons moved by up to 0.5. At the same structures, 16 r²SCAN levels differed in VASP by 0.04 eV, and 47 formation energies by 0.08 (root mean squares; 3 and 6% of that gap). From each method's conduction edge, 27 two-electron levels of added O, and of N, F or Cl in an O's place, lay on average 0.60 eV higher in r²SCAN than in the RPA with G₀W₀'s edge, and 0.42 higher in HSE06 (20 and 14% of G₀W₀'s gap). DD-PBE0's and HISS's differed from the RPA's by 2 and 4% of it (root mean squares).", "lab_check": "No energy or level of this defect in an amorphous film was compared with a measurement, so those and their trends with composition are unchecked. In crystals, the enthalpies of making ZnF₂ and GaF₃ from their metals' oxides and F₂, with O₂ given off, were compared with measured ones, at 298 K and with r²SCAN's harmonic modes. HSE06's were 2.5% off (0.05 eV for each F; a root mean square), within our bar of 0.2 eV, r²SCAN's and DD-PBE0's 3%, and HISS's 6%. In crystalline In₂O₃ and ZnO, r²SCAN's search found no form that traps further electrons. That agrees with measured films of In₂O₃ and (Mg,Zn)O, in which F is a shallow donor, though most of their F gives no carrier. HSE06's gap of amorphous InGaZnO₄ is 21% under measured ones, and DD-PBE0's and HISS's are 8 to 9% over.", "cell": {"atoms": "In40 Ga8 Zn24 O96", "side_Å": 13.02, "film's_density_g/cm³": 6.31}, "site": "cell 4, site 84 (In2Zn2), an O that was chosen at random, apart from its cell's others", "that_O_in_the_perfect_film": {"its_metals_(and_how_many_O_each_has)": "Zn at 1.91 Å (4 O), Zn at 1.98 Å (4 O), In at 2.29 Å (6 O), In at 2.50 Å (6 O)", "Bader_charge_e": -1.3, "electron's_potential_energy_over_the_mean_at_O_eV": 0.03, "atoms_within_3.5_Å_of_it_xyz": "O 0.00 0.00 0.00; Zn -1.84 -0.50 0.11; Zn 0.26 0.90 1.75; In 0.18 1.89 -1.28; In 2.38 -0.46 -0.61; Zn 0.54 -1.97 1.78; O 0.71 2.57 0.80; O -0.92 0.75 -2.70; O 2.13 1.33 -1.62; O -1.43 -1.83 1.95; O 2.00 -2.29 0.36; O 1.31 -0.40 2.81; O 1.46 -1.55 -2.32; Ga -0.13 -0.94 -3.06; O -1.26 0.94 2.95; O -3.29 0.83 0.35"}, "cell's_gap_eV": {"r²SCAN": 1.19, "HSE06": 2.26, "DD-PBE0": 3.0, "HISS": 3.17, "HSE06, relaxed": 2.32}, "calculated_static_permittivity_in_the_correction": 14.3, "charges": [{"charge": "+1", "starting_structures": "34", "it_is": "a fluoride ion", "its_anions": [{"atom": "F", "its_metals_(and_how_many_O_each_has)": "Zn at 2.01 Å (3 O), In at 2.32 Å (5 O), In at 2.55 Å (5 O)", "Bader_charge_e": -0.8}], "from_the_chosen_site_Å": 0.38, "film's_change": {"furthest_move": "Zn by 1.86 Å", "move_over_0.5_Å": "3 Zn and 2 O", "bonds_broken": "3 In–O and 5 Zn–O", "bonds_made": "1 In–O and 5 Zn–O"}, "atoms_within_3.5_Å_xyz": "F 0.00 0.00 0.00; Zn -0.08 0.98 1.75; In 2.20 -0.38 -0.62; In -0.04 2.15 -1.37; Zn 0.14 -1.92 1.72; O 0.31 2.61 0.72; O 1.71 -2.20 0.36; O 1.93 1.51 -1.48; O 0.94 -0.35 2.76; O 1.24 -1.47 -2.30; O -0.83 0.98 -2.80; Ga -0.30 -0.76 -3.07; O -1.79 -1.91 1.99; O 3.13 0.87 0.88; O -1.77 -1.65 -2.44; O -1.61 0.94 2.90", "its_own_atoms'_wavenumbers_cm⁻¹": [344, 231, 191], "formation_energy_eV": {"r²SCAN": -2.05, "HSE06": -1.93, "DD-PBE0": -1.62, "HISS": -1.72, "HSE06, relaxed": -1.88}, "of_which_the_images'_correction_in_r²SCAN_eV": 0.05, "to_add_for_a_free_energy_eV": {"against": "1 bar of F₂ and 0.2 bar of O₂", "100 °C": -0.06}}, {"charge": "−1", "starting_structures": "37, of which 37 shared their charge with a band, or had no bond to hold it", "no_form": "r²SCAN found none here, and the hybrids weren't tried."}], "levels_from_the_conduction_edge_eV": "None was found: in r²SCAN no form kept further electrons at the defect, so there it's probably a shallow donor.", "formation_energy_of_this_site's_bare_vacancy,_before_any_settling_elsewhere,_by_charge_eV": {"+2": {"r²SCAN": 2.33, "HSE06": 2.43, "DD-PBE0": 3.09, "HISS": 3.32, "HSE06, relaxed": 2.52}, "0": {"r²SCAN": 3.84, "HSE06": 3.63, "DD-PBE0": 3.65, "HISS": 4.05, "HSE06, relaxed": 3.62}}, "energy_of_filling_it_from_½F₂,_with_electrons_at_the_conduction_edge_eV": {"from charge 0 to +1": {"r²SCAN": -5.9, "HSE06": -5.56, "DD-PBE0": -5.28, "HISS": -5.77, "HSE06, relaxed": -5.51}, "from charge +2 to +1": {"r²SCAN": -4.39, "HSE06": -4.37, "DD-PBE0": -4.71, "HISS": -5.04, "HSE06, relaxed": -4.4}}, "if_it_parts_into_that_vacancy_and_a_distant_ion": {"added_ions_compared_in_this_cell": 2, "formation_energy_of_the_lowest_at_−1_eV": {"r²SCAN": -2.86, "HSE06": -2.83, "DD-PBE0": -3.19, "HISS": -3.62, "HSE06, relaxed": -2.86}, "its_sum_with_the_neutral_vacancy's_eV": {"r²SCAN": 0.99, "HSE06": 0.79, "DD-PBE0": 0.47, "HISS": 0.43, "HSE06, relaxed": 0.76}, "level_(+1/−1)_with_that_sum,_from_the_conduction_edge_eV": {"r²SCAN": 1.52, "HSE06": 1.36, "DD-PBE0": 1.05, "HISS": 1.08, "HSE06, relaxed": 1.32}}, "notes": ["At charge +1, the film doesn't go back once the defect is undone, but in r²SCAN stays 0.09 eV over where it began."], "note_on_the_runs": "A run of rough relaxations has up to four, with the time of all and the steps of the longest.", "run_times": ["rough r²SCAN relaxations of a search, in our DFT code, 28 runs (168 atoms): 163 to 1,777 s each on 4 vCPUs (AMD EPYC, Intel Xeon).", "relaxations with a learned potential, and not DFT (168 atoms): 7 s on one shared H100.", "r²SCAN relaxation and single point, in our DFT code, 2 runs (168 atoms): 220 to 254 s each on 8 vCPUs (AMD EPYC).", "single points in HSE06, DD-PBE0, HISS, with the search for lower states, in our DFT code (168 atoms): 757 s on 16 vCPUs (AMD EPYC).", "HSE06 relaxation and single point, in our DFT code (168 atoms): 464 s on 16 vCPUs (AMD EPYC).", "r²SCAN force constants by finite differences, in our DFT code, 2 runs (168 atoms): 183 to 270 s each on 8 vCPUs (AMD EPYC, Intel Xeon).", "the molecule F₂ in each method, with its modes, in our DFT code (2 atoms): 210 s on 8 vCPUs (AMD EPYC 9755).", "the molecule O₂ in each method, in our DFT code (2 atoms): 43 s on one H200.", "rough r²SCAN relaxations of a search, in our DFT code (168 atoms): 12 s on one H200.", "r²SCAN relaxation and single point, in our DFT code (168 atoms): 15 s on one H200.", "single points in HSE06, DD-PBE0, HISS, with the search for lower states, in our DFT code (168 atoms): 44 s on one H200.", "HSE06 relaxation and single point, in our DFT code (168 atoms): 25 s on one H200.", "single points in r²SCAN, HSE06, DD-PBE0, HISS, with the search for lower states, in our DFT code (168 atoms): 146 s on one H200.", "single points in HSE06, with the search for lower states, in our DFT code (168 atoms): 41 s on one H200."]}